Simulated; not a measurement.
{"formula": "Lu2O3", "space_group": "Ia-3", "property": "doping limits", "method": {"name": "r²SCAN supercells of the charged native defects, at one k-point, corrected for their size, and set against HSE06's band edges, with the energies of some that come near setting a limit from a larger supercell of 160 atoms", "program": "VASP 6.6.1, with our DFT code for the band edges and the permittivity, and pydefect 0.10.1 for the correction", "known_error": "Where two crystals' limits differed by 0.75 eV or more, the one with the lower value had reached the higher measured carrier density in 26 of 26 p-type pairs, mostly against three oxides, and 36 of 47 n-type ones, and in wide gaps the limits can be too hopeful by 0.7 eV or more."}, "notes": ["The limits are from vacancies of Lu and O; interstitial Lu and O; the antisites O on Lu and Lu on O. Net charges are in brackets, with any spin. With its electrons paired, each is taken at its usual charges, or, if it has none, at growing charges of both signs, up to one that is too great for it, and beyond 4 only as far as its ions' full charges lead. Unpaired electrons are tried where one of those states has a level for them. A listed state needn't be the defect's stable one anywhere in the gap, and at a high charge may include carriers that the host traps beside it. The supercell has 80 atoms, and its images lie 10.4 Å apart. There, at one mean-value k-point, away from Γ, VASP relaxed 55 defect structures with PBEsol, and then, with r²SCAN, each defect's best at each charge that it held. A relaxation stops, often at its first step in the second functional, once it is predicted to gain under 4 meV more in the first or 8 meV in the second, and that gain is counted. One that runs out of steps may have up to 50 meV left. The size correction (after Kumagai and Oba) uses a static permittivity of 12.6.", "A limit is the Fermi level at which the first of these native defects costs nothing, and says nothing of whether a dopant dissolves or is shallow.", "The remaining notes are on the crystal's structure and ground state.", "The gap in r²SCAN is typically 20 to 30% too narrow, by our tests."], "caution": "Some of these results are doubtful; see the notes after them.", "structure": {"cell": {"a": 10.359}, "sites": [["Lu", "8a", 0, 0, 0], ["Lu", "24d", 0.2831, 0, 0.25], ["O", "48e", 0.0975, 0.1417, 0.6299]], "relaxed_in": "r²SCAN", "starting_structure": "a calculated one from the Materials Project"}, "values": {"host_band_gap_eV": 5.36, "p_type_limit_above_valence_band_eV": 0.39, "n_type_limit_below_conduction_band_eV": -0.25, "growth_for_these_limits": "the best for each doping"}, "ground_state": {"method": "r²SCAN", "program": "our DFT code", "energy_above_hull_meV_per_atom": 0, "magnetic_order": "none"}, "notes_on_the_results": {"notes": ["Aligned by the mean electrostatic potential, HSE06's valence-band top lies 0.98 eV below r²SCAN's, and its conduction-band bottom 0.27 eV above r²SCAN's, whose gap is 4.10 eV with the supercell's settings. The chemical potentials are bounded by the crystal's competing phases, calculated in our DFT code with r²SCAN at 0 K, and by O₂ at 1000 K and 1 bar, with free energies from CODATA and the NIST-JANAF tables. Any lower form of its own formula is ignored.", "With r²SCAN, VASP also relaxed the defects that come within 0.2 eV of setting a limit in a larger supercell, of 160 atoms whose images lie 14.6 Å apart, and corrected them likewise. That changed their energies by +0.04 eV for the O vacancy (2+) and −0.16 eV for interstitial O (2−). The results include those changes, while the structures and the other defects' energies are the first cell's. The first cell alone gave a p-type limit of 0.41 eV and an n-type limit of −0.33 eV. In our tests, doubling the cell once more moved such defects' pinning levels by 0.03 eV on average, either way, and by 0.16 at most.", "p-type limit: 0.39 eV, counted from the valence-band top into the gap. With the Fermi level there, the O vacancy (2+) costs nothing. This is in the growth that favours p-type doping most, with chemical potentials, counted from the elements at 0 K, of −8.00 eV for Lu and −1.10 eV for O, in equilibrium with O₂ gas at 1000 K and 1 bar.", "In that growth, with the Fermi level at the valence-band top, the formation energies, in the order in which the donors would pin it, are −0.77 eV for the O vacancy (2+), 0.27 eV for interstitial Lu (3+), 3.37 eV for Lu on O (5+), 4.65 eV for Lu on O (4+, spin 1/2), 2.00 eV for the O vacancy (+, spin 1/2), 4.03 eV for interstitial Lu (2+, spin 1/2), 6.99 eV for Lu on O (3+), 10.78 eV for Lu on O (2+, spin 1/2), 5.77 eV for O on Lu (+, spin 1) and 15.31 eV for Lu on O (+, spin 1). Around the O vacancy (2+), its 4 nearest Lu (at first 2.19 to 2.29 Å away) move about 0.2 Å outwards.", "n-type limit: −0.25 eV, counted from the conduction-band bottom into the gap, and so inside the band. Only with the Fermi level there would interstitial O (2−) cost nothing. In a gap this wide, the error in that edge leaves it open whether n-type doping is hindered. This is in the growth that favours n-type doping most, with chemical potentials, counted from the elements at 0 K, of 0.00 eV for Lu and −6.43 eV for O, in equilibrium with elemental Lu.", "In that growth, with the Fermi level at the conduction-band bottom, the formation energies, in the order in which the acceptors would pin it, are 0.51 eV for interstitial O (2−), 2.67 eV for the Lu vacancy (3−), 5.09 eV for O on Lu (5−), 7.37 eV for O on Lu (4−, spin 1/2), 7.76 eV for Lu on O (4−, spin 1/2), 7.13 eV for Lu on O (3−, spin 1), 6.65 eV for Lu on O (2−, spin 1/2), 10.07 eV for O on Lu (3−), 7.28 eV for the Lu vacancy (2−, spin 1/2), 4.16 eV for interstitial O (−, spin 1/2), 12.99 eV for O on Lu (2−, spin 1/2), 6.72 eV for Lu on O (−, spin 1) and 16.18 eV for O on Lu (−). Where a defect costs more at a greater charge, by these energies it never takes that charge with the Fermi level in the gap. Interstitial O (2−) has 4 Lu at 2.17 Å and 6 O at 2.56 to 2.62 Å.", "HSE06 often falls short in a gap this wide. DD-RSH-CAM, a hybrid whose exact exchange follows the crystal's screening in r²SCAN, puts the band edges 6.8 eV apart, by our DFT code and without spin–orbit coupling. In oxides that is often 0.5 eV or more too wide. With its edges in place of HSE06's, the same defects would give a p-type limit of 1.50 eV and an n-type limit of 0.10 eV. In our tests on four oxides and nitrides, published n-type limits lay within about 0.2 eV of DD-RSH-CAM's, and three p-type ones between the two hybrids'.", "O on Lu (3+) and O on Lu (2+) are left out, since each doesn't hold that charge here, and takes electrons from the valence band or from distant atoms. Whether a defect holds a charge was tested only in PBEsol or r²SCAN, so a state that is left out might be held with the Fermi level between r²SCAN's band edge and HSE06's. The p-type limit lies beyond r²SCAN's own band edge, so such a state could pin the Fermi level sooner. A hole or an electron in a wide orbital that is made of a band's own states is taken to move with that band's edge from r²SCAN to HSE06. The formation energies above include that change, which is 0.98 eV for the Lu vacancy (2−, spin 1/2).", "The remaining notes are on the crystal's structure and ground state.", "Only estimates put some other structures of this formula higher, so one may still be lower. They rest partly on a stored DFT result in our DFT code's r²SCAN+rVV10, shifted by a fit to the scale of our DFT code's r²SCAN, and partly on a structure that a learned potential relaxed, and DFT didn't."]}, "run_times": {"this_property": ["Our DFT code, r²SCAN single point (40 atoms, 3×3×3 k-mesh): 17 s on 4 vCPUs (AMD EPYC).", "Our DFT code, HSE06 single point with band energies (40 atoms, 3×3×3 k-mesh, bands at 3 k-points): 3.6 min on 32 vCPUs (AMD EPYC).", "Our DFT code, r²SCAN single point with band energies (40 atoms, 32 k-points, bands at 4 k-points): 18 s on 4 vCPUs (AMD EPYC).", "Our DFT code, r²SCAN DFPT Γ-point phonons, permittivity and Born charges with their ground state (40 atoms, 3×3×3 k-mesh, further k-points of its own for the field's response): 3.4 min on 16 vCPUs (AMD EPYC).", "pydefect, finite-size charge corrections, 85 runs: 2 to 4 s each on 4 vCPUs, summing to 3.5 min.", "Our DFT code, r²SCAN DFPT permittivity and Born charges with their ground state (40 atoms, 3×3×3 k-mesh, further k-points of its own for the field's response): 49 s on 16 vCPUs (AMD EPYC).", "Our DFT code, RPA@r²SCAN dielectric matrix at one q-point with its ground state (40 atoms, 1 k-point, 2,318 empty bands, 100 eV screening cutoff): 85 s on 16 vCPUs (AMD EPYC).", "Our DFT code, DD-RSH-CAM single point (40 atoms, 3×3×3 k-mesh): 3.2 min on 16 vCPUs (AMD EPYC).", "Our DFT code, DD-RSH-CAM's screened stand-in single point with band energies (40 atoms, 3×3×3 k-mesh, bands at 3 k-points): 4.2 min on 32 vCPUs (AMD EPYC).", "Its runs, timed or not, include those on the perfect crystal, and any on an element, but not those behind its hull of competing phases."]}}